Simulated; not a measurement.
{"material": "amorphous Ti₀.₇Al₀.₃O₁.₈₅ on SiGe₃", "family": "amorphous insulators on silicon, germanium and other cubic channels", "design": {"channel": "SiGe3", "host": "Ti", "guest": "Al", "share": 0.3, "nitrogen": 0}, "what": "band alignment of amorphous Ti₀.₇Al₀.₃O₁.₈₅ and SiGe₃(001), as the mean of 10 stacks", "method": "A stack is periodic, with two abrupt interfaces on SiGe₃(001), and has no native oxide, interlayer or hydrogen. No fixed charge is added. The insulator has just enough extra anions to take the electrons of the faces' cut bonds. The channel is an unstrained, ordered cell of eight atoms, and not a random alloy. The insulator was melted and quenched between the faces by the learned potential PET-MAD, with every mass set to 25 u, under restraints that keep the channel whole, its back bonds free of anions, the anions apart and the film unpolarised. Then r²SCAN relaxed it for up to about eight steps at one k-point, with the channel's inner planes held, and lined up the two sides by the potentials at their atoms. The insulator's edges are medians over 6 cells of the glass alone, which PET-MAD quenched and r²SCAN relaxed. They are from PBE0 with 1/ε∞ of exact exchange, in one snapshot of PET-MAD's zero-point and 300 K vibrations. The channel's edges are HSE06's at r²SCAN's lattice, with the valence edge raised as spin–orbit coupling raises r²SCAN's. The code is our DFT code, but for the channel's lattice and spin–orbit shift and the glass's ε∞, which are VASP's. VASP is version 6.6.1, in our patched build r9 for the channel, and our patched build r10 for the permittivity. Stacks and cells of the glass are tested by their structures, with limits of our own, and those that fail are left out of the means. A stack fails if no chain of bonds leads through its insulator, if it holds a molecule of N₂, or if it partly crystallised. A cell of the glass fails for either of the last two reasons, and also counts as partly crystallised if neighbouring cations' bond-order vectors q₆ overlap by over 0.5 on average. One with a bond between two anions is also run in r²SCAN on 2×2×2 k-points, and fails unless it has a gap of at least 0.5 eV there. Any that fail several tests are counted under only one. The method's own check against measurements was made without these tests. In 5 of the 6 cells of the glass that count, the conduction edge passes over a different number of empty levels in the snapshot than at rest, so its shift with the vibrations is partly a change of level. PET-MAD gives forces in two ways, as the gradient of its energy and by a quicker direct prediction, which needn't agree with it. The glass alone was quenched with the gradient. The stacks, and the glasses in the method's own check against measurements, were quenched with the direct forces. On average, the middles of the stacks' films are 100% as dense as the glass. In 2 of the 10 stacks that count, the potential bends inside the channel as if that had lost electrons to the film. The optical permittivity is from r²SCAN in VASP.", "check_against_measurements": {"summary": "This method failed its check, against internal photoemission from one group on 12 channels and photoemission from seven groups on silicon. Between channels, a change in the insulator's conduction edge over the channel's valence edge was 0.68 eV off (root mean square), where 0.5 was allowed and predicting no change gives 0.70. A change of insulator was 0.69 eV off for electrons, against 0.64, and 0.87 for holes, against 0.92. Without silica, both were about twice as far off as predicting no change. Against internal photoemission, the conduction edges of insulators other than silica lay 0.5 eV too low on silicon, on average, and 0.5 eV too high on germanium. Barriers for holes were 0.7 eV too high on average, and Al₂O₃'s and HfO₂'s on silicon 0.9 to 2.3 eV too high. Nine of the alloy channels weren't compared, SiGe among them. The channel's gap, which the barrier for electrons subtracts, is unchecked, as are the density, the permittivity and the bonds.", "properties": {}}, "caveats": ["The potential feels no long-range field, and it sets where the ions near the interface end up, and so the interface's dipole. Melting eight pairs again in r²SCAN moved their mean barriers by up to 0.7 eV, and the standard errors leave that out.", "A stack has a gap if r²SCAN gives it over 0.3 eV at its one k-point. The others are averaged in, and the mean is unsound if they are the majority.", "By our own rule, a cell is partly crystallised if its cations' strongest Bragg peak is over half a perfect crystal's. Glassy ones have 0.15 to 0.4 of it, and some lie between.", "The hybrid's gaps of these glasses can miss those of real films by about 2 eV either way. Silica's is 9.9 eV against a measured 8.9 (Afanas'ev and Stesmans, 2000)."], "percent_of_stacks_with_a_gap": 90.0, "channel_gap_ev": 0.817, "values": {"electron_barrier_ev": 1.036, "hole_barrier_ev": 3.464, "insulator_gap_ev": 5.317, "density_g_cm3": 3.023, "optical_permittivity": 3.773}, "standard_errors_of_sampling": {"electron_barrier_ev": 0.124, "hole_barrier_ev": 0.133, "insulator_gap_ev": 0.141, "density_g_cm3": 0.06, "optical_permittivity": 0.064}, "standard_deviation_between_stacks_ev": 0.297, "with_the_glass_edges_from": {"r2scan": {"electron_barrier_ev": 0.175, "hole_barrier_ev": 2.527}, "hse06": {"electron_barrier_ev": 0.697, "hole_barrier_ev": 3.216}, "dielectric_dependent_pbe0_at_rest": {"electron_barrier_ev": 1.103, "hole_barrier_ev": 3.712}}, "tests_of_the_structures": {"stacks": {"calculated": 10, "passed": 10}, "cells_of_the_glass": {"calculated": 6, "passed": 6}}, "definitions": "The barrier for holes is the channel's valence edge less the insulator's, and that for electrons is the insulator's conduction edge less the channel's. By our own rule, the glass's valence edge passes over one filled level for every 20 anions, which in oxides usually puts it 0.2 to 0.7 eV under the highest, and with nitrogen can put it further. Its conduction edge passes over up to as many empty levels that are spread over fewer than ten atoms.", "run_times": ["r²SCAN and HSE06 on the channel's crystal in our DFT code (8 atoms): 227 s on 16 vCPUs (AMD EPYC).", "melt and quench of the insulator on the channel with PET-MAD, 10 runs (235 atoms): 754 to 1,261 s each on 16 vCPUs (Intel Xeon).", "r²SCAN relaxation of the stack in our DFT code, 10 runs (235 atoms): 223 to 607 s each on 16 vCPUs (Intel Xeon).", "melt, quench and vibrations of the glass with PET-MAD, on its energy's gradient, 6 runs (114 atoms): 4,438 to 4,756 s each on 4 vCPUs (AMD EPYC).", "r²SCAN relaxation of the glass in our DFT code, 6 runs (114 atoms): 216 to 550 s each on 16 vCPUs (AMD EPYC, Intel Xeon).", "levels of the glass in our DFT code, once with HSE06 and twice with dielectric-dependent PBE0, 6 runs (114 atoms): 362 to 529 s each on 16 vCPUs (AMD EPYC, Intel Xeon)."]}